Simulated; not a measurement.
{"material": "amorphous Mo₅₂W₃₃B₁₅", "nominal_atomic_percent": {"B": 15.0, "Mo": 52.0, "W": 33.0}, "how_its_cells_were_made": "The learned potential PET-MAD-S 1.6 cooled 6 melts of about 100 atoms (starting temperature 4500 K) at 120 K/ps, with its pressure corrected to DFT's, to 45% of their starting temperature, and then to 300 K in a few ps. VASP, in r²SCAN at one k-point, without spin, then relaxed each glass's atoms and volume at 0 K. So fast a quench leaves more disorder than a real glass has, and the composition may really crystallise or unmix.", "cells": 5, "density": {"method": "The volume that VASP's r²SCAN gave after the learned potential's quench.", "known_error": "Against 31 measured amorphous metals it was 3% high on average, and its root-mean-square error in a change was 9%.", "g_per_cm3": 12.7}, "resistivity": {"method": "Calculated by the Kubo–Greenwood formula, in r²SCAN without spin, by our plane-wave PAW DFT code, at 500 eV on a shifted 3×3×3 mesh. The formula's delta function is broadened to a half-width of 0.1 eV at 1/e of its height. The cells' conductivities are averaged over the axes and then over the cells. The structure is VASP's relaxed one, with no thermal motion, so the temperature enters only by the Fermi function. Spin–orbit coupling, localisation beyond the cell, and a real sample's impurities, voids and surfaces are left out.", "known_error": "It narrowly missed our bar on 93 measured amorphous metals with under 40% of Mn, Fe and Co. It was about 10% low on average, and the root-mean-square error of the logarithm was 26% (32% among films), against 53% for one constant. By a split made afterwards, the 71 that are based on transition metals give 21% against 28%, with 83% of clearly different pairs in the right order, where our bar is 85%. All ten that measure over 300 µΩ cm came out at 0.4 to 0.7 of that. Only one of the 93 held nitrogen, and none was a boride or phosphide of an early transition metal.", "numerical_tests": "In tests on other cells, a 4×4×4 mesh moved seven resistivities by −2 to +7%. In PBEsol, 200 atoms moved three glasses' by about 1%, and raised a better conductor's by 19%. Our own sum on VASP's matrix elements agreed within 3% in three cells, in r²SCAN and PBEsol.", "cautions": ["Some of these results are doubtful; see the notes after them."], "at_300_k_microohm_cm": 134.0, "its_standard_error_over_the_cells": 3.0, "by_cell_microohm_cm": {"1": 132.0, "2": 144.0, "3": 134.0, "4": 135.0, "5": 128.0}, "at_other_broadenings_microohm_cm": {"0.05 eV": 143.0, "0.2 eV": 131.0, "0.4 eV": 126.0}, "notes_on_the_results": {"cautions": ["In cells 2 and 3, the program found no broadening at which the conductivity is level at 300 K.", "Among the checked alloys that were calculated at 100 to 200 µΩ cm, one constant did as well as this method (22%), so a small difference from another such alloy may not be real."]}}, "thermal_conductivity": {"method": "The electrons' part is from the same Kubo–Greenwood sums, in r²SCAN without spin, by our plane-wave PAW DFT code. The vibrations' part is by the harmonic theory of Allen and Feldman, in r²SCAN without spin, by our plane-wave PAW DFT code. That relaxed the atoms of cells 1 and 2 again, and found the force constants by perturbation theory, at 500 eV and Γ with the levels smeared by 0.2 eV. They were interpolated to 4×4×4 wavevectors, and the theory's delta function was given a standard deviation of 0.58 meV. The structure is frozen at every temperature. Anharmonicity and the long free paths of sound waves are left out.", "known_error": "It failed our check on 17 totals from laboratories, with a root-mean-square error of the logarithm of 44%, against 42% for a guess from one resistivity for all. Without one paper's three Fe–Sn films, whose values are indirect, those are 27 and 39%. By a split made afterwards, the seven non-magnetic ones, all bulk glasses of Zr or Pd, give 9 and 15%, but are too few to judge by. The electrons' part has the resistivity's error. In five non-magnetic glasses the vibrations' part was 0.4 to 0.8 of what the measured total leaves after the Wiedemann–Franz law. Only room temperature was compared.", "total_at_300_k_w_per_m_k": 6.12, "electrons_part_at_300_k_w_per_m_k": 5.52, "their_lorenz_number_v2_per_k2": 2.48e-08, "vibrations_part_at_300_k_w_per_m_k": 0.6, "total_by_temperature_w_per_m_k": {"100 K": 2.28, "150 K": 3.28, "200 K": 4.24, "250 K": 5.19, "300 K": 6.12, "400 K": 8.0, "500 K": 9.91, "600 K": 11.9}}, "thermopower": {"method": "The same Kubo–Greenwood sums, in r²SCAN without spin, by our plane-wave PAW DFT code.", "known_error": "It isn't converged in the mesh or the broadening, and halving or doubling that flipped its sign in about a third of 270 alloys. In three papers' nine glasses, eight of them based on Ca or Ga, its sign was right, and its root-mean-square error was 4 µV/K, against 6 for guessing zero. It didn't follow their changes with composition.", "at_300_k_microvolt_per_k": -2.0, "its_standard_error_over_the_cells": 1.0, "at_other_broadenings_microvolt_per_k": {"0.05 eV": -2.9, "0.2 eV": -0.9}}, "density_of_states": {"method": "Our sums over the same levels, in r²SCAN without spin, by our plane-wave PAW DFT code, each broadened by exp(−x²/s²) with s = 0.15 eV, and counting both spins.", "known_error": "It wasn't checked against measurements. A measured Sommerfeld coefficient is larger than the bare one, by the electrons' coupling to vibrations and spins.", "at_the_fermi_level_per_ev_and_atom": 0.62, "bare_sommerfeld_coefficient_mj_per_k2_and_mole_of_atoms": 1.5, "by_depth_below_the_fermi_level_per_ev_and_atom": {"0.5 eV": 0.73, "1 eV": 0.83, "1.5 eV": 0.92, "2 eV": 1.01, "2.5 eV": 1.1, "3 eV": 1.12, "3.5 eV": 1.04, "4 eV": 0.89, "4.5 eV": 0.8, "5 eV": 0.65, "5.5 eV": 0.46, "6 eV": 0.32, "6.5 eV": 0.21, "7 eV": 0.1, "7.5 eV": 0.02, "8 eV": 0.06}}, "thermodynamics": {"method": "Our harmonic sums over the modes of cells 1 and 2, in r²SCAN without spin, by our plane-wave PAW DFT code, at constant volume and with no part for electrons or spins.", "known_error": "They weren't checked against measurements. They leave out anharmonicity, expansion, the glass transition and the configurational entropy.", "heat_capacity_j_per_g_k": {"100 K": 0.127, "150 K": 0.161, "200 K": 0.18, "250 K": 0.191, "300 K": 0.199, "400 K": 0.207, "500 K": 0.212, "600 K": 0.214}, "vibrational_entropy_at_300_k_j_per_k_and_mole_of_atoms": 31.2, "zero_point_energy_mev_per_atom": 39.1}, "notes_on_the_results": {"remarks": ["One melt gave no relaxation. The relaxation stalled."]}, "run_times": ["r²SCAN ground state and Kubo–Greenwood sums in our DFT code, 5 runs (96 to 104 atoms): 193 to 248 s each on 16 vCPUs (AMD EPYC).", "r²SCAN relaxation, perturbation theory and Allen–Feldman sums in our DFT code, 2 runs (96 atoms): 603 to 774 s each on 16 vCPUs (AMD EPYC)."]}